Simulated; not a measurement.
{"formula": "CoTaO4", "space_group": "P2/c", "property": "electric field gradients and quadrupole couplings", "method": {"name": "r²SCAN+U (U = 2.3 eV on Co)", "program": "dft", "known_error": "In our tests on 74 crystals, none a known magnet or with a U, 83 quadrupole couplings lay typically 10% from the measured ones, but small ones can be far off, and in four salts with nearly degenerate d orbitals Fe's Mössbauer splittings were mostly 1.6 to 3 times too large."}, "notes": ["The gradients are for atoms at rest. Vzz is the tensor's principal value of largest size. A coupling is the size of eQVzz/h, for the isotope's tabulated quadrupole moment Q (Stone, IAEA, INDC(NDS)-0833, 2021). A site's number counts its element's sites in the structure's order.", "Spin–orbit coupling is left out, which can move the gradients at and beside Ta. In our tests it moved some heavy elements' by next to nothing, and Bi's in Bi₂Se₃ by over half.", "The remaining notes are on the crystal's structure and ground state.", "In a compound of low-spin Fe, Co or Ni without moments, the gap in r²SCAN+U can be too wide as well as too narrow."], "structure": {"cell": {"a": 4.483, "b": 5.458, "c": 4.928, "beta": 91.62}, "sites": [["Co", "2e", 0, 0.1404, 0.25], ["Ta", "2f", 0.5, 0.6779, 0.25], ["O", "4g", 0.2237, 0.1092, 0.9267], ["O", "4g", 0.2668, 0.3832, 0.4144]], "relaxed_in": "r²SCAN+U (U = 2.3 eV on Co)", "starting_structure": "a calculated one from the Open Quantum Materials Database"}, "values": {"sites": {"Co": {"Vzz_1e21_V_per_m2": 0.86, "asymmetry": 0.23, "Vzz_axis": "towards a neighbouring O", "isotope": "59Co", "quadrupole_coupling_size_MHz": 8.76, "highest_NQR_line_MHz": 1.87}, "Ta": {"Vzz_1e21_V_per_m2": 23.2, "asymmetry": 0.37, "isotope": "181Ta", "quadrupole_coupling_size_MHz": 1775, "highest_NQR_line_MHz": 375}, "O1": {"Vzz_1e21_V_per_m2": -7.49, "asymmetry": 0.39, "isotope": "17O", "quadrupole_coupling_size_MHz": 4.64, "highest_NQR_line_MHz": 1.35}, "O2": {"Vzz_1e21_V_per_m2": 6.96, "asymmetry": 0.6, "isotope": "17O", "quadrupole_coupling_size_MHz": 4.31, "highest_NQR_line_MHz": 1.22}}}, "ground_state": {"method": "r²SCAN+U", "program": "dft", "energy_above_hull_meV_per_atom": 60, "magnetic_order": "none"}, "notes_on_the_results": {"notes": ["By Löwdin's projections, Co's d orbitals hold 7.21 electrons, and dxy + dx²−y² − (dxz + dyz)/2 − dz² is +0.04, with z along the axis of Vzz. These counts move charge from anions to cations, so they compare only between sites with like neighbours, and to about 0.03 electron. A positive imbalance makes Vzz more positive, but uneven p orbitals, which aren't counted, often outweigh it."]}, "run_times": {"this_property": ["r²SCAN+U single point with electric field gradients (12 atoms, 300 k-points): 24 s on 4 vCPUs (AMD EPYC).", "r²SCAN+U single point (12 atoms, 300 k-points): 29 s on 4 vCPUs (AMD EPYC).", "Together these used 3.5 vCPU-minutes."]}}